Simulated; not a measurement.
{"series": "Pd adatoms on faces of W", "what_changes": "the face", "about": "These values are gathered from the members' own records, and the series may have further members that aren't given here. A pair of members is compared in the methods that have both. The methods disagree on it if two put it in opposite orders, each by more than any stated margin, and it's otherwise too close to tell if one is within that margin. Signs are counted likewise. A percentage is null where the mean size is within the margin. Agreement between methods doesn't show that they're right.", "quantities": [{"quantity": "barrier for hopping, in the easiest direction, in eV", "methods_and_checks": ["Plane-wave PAW in the DFT code. Sites and paths were searched on a learned potential that was corrected to each member's first method, and were converged in every semilocal one, while any hybrid's values are single points. A barrier for hopping is the highest saddle on the lowest route that was found from the adatom's lowest site to a copy of it, less that site's energy. On flat faces, mostly of metals, r²SCAN+rVV10's barriers have a median error of 26% against 87 measurements, which misses our mark of 20%."], "members": [{"member": "W(100)", "note": "Its own record lists a doubt.", "r²SCAN+rVV10": 0.713, "PBEsol": 0.79, "RPBE": 0.602}, {"member": "W(110)", "r²SCAN+rVV10": 0.514, "PBEsol": 0.511, "RPBE": 0.443}, {"member": "W(211)", "note": "Its own record lists a doubt.", "PBEsol": 0.341, "r²SCAN+rVV10": 0.338, "RPBE": 0.276}], "agreement": {"margin": 0.02, "all methods": {"on_each_member's_sign": {"agree": 3, "disagree": 0}, "on_each_pair's_order": {"agree": 3, "disagree": 0}}, "PBEsol against r²SCAN+rVV10": {"on_each_member's_sign": {"agree": 3, "disagree": 0}, "on_each_pair's_order": {"agree": 3, "disagree": 0}, "mean_difference": 0.0257, "mean_absolute_difference_as_percent_of_the_mean_size": 5.3, "mean_absolute_difference_in_changes_between_members_as_percent_of_their_mean_size": 21.3}, "RPBE against r²SCAN+rVV10": {"on_each_member's_sign": {"agree": 3, "disagree": 0}, "on_each_pair's_order": {"agree": 3, "disagree": 0}, "mean_difference": -0.0813, "mean_absolute_difference_as_percent_of_the_mean_size": 15.6, "mean_absolute_difference_in_changes_between_members_as_percent_of_their_mean_size": 13.1}}}, {"quantity": "barrier for hopping, in any other direction, in eV", "methods_and_checks": ["Plane-wave PAW in the DFT code. Sites and paths were searched on a learned potential that was corrected to each member's first method, and were converged in every semilocal one, while any hybrid's values are single points. A barrier for hopping is the highest saddle on the lowest route that was found from the adatom's lowest site to a copy of it, less that site's energy. On flat faces, mostly of metals, r²SCAN+rVV10's barriers have a median error of 26% against 87 measurements, which misses our mark of 20%."], "members": [{"member": "W(100)", "note": "Its own record lists a doubt.", "r²SCAN+rVV10": 0.83, "PBEsol": 0.896, "RPBE": 0.648}, {"member": "W(211)", "note": "Its own record lists a doubt.", "PBEsol": 1.135, "r²SCAN+rVV10": 1.053, "RPBE": 0.813}], "agreement": {"margin": 0.02, "all methods": {"on_each_member's_sign": {"agree": 2, "disagree": 0}, "on_each_pair's_order": {"agree": 1, "disagree": 0}}, "PBEsol against r²SCAN+rVV10": {"on_each_member's_sign": {"agree": 2, "disagree": 0}, "on_each_pair's_order": {"agree": 1, "disagree": 0}, "mean_difference": 0.074, "mean_absolute_difference_as_percent_of_the_mean_size": 7.9, "mean_absolute_difference_in_changes_between_members_as_percent_of_their_mean_size": 7.2}, "RPBE against r²SCAN+rVV10": {"on_each_member's_sign": {"agree": 2, "disagree": 0}, "on_each_pair's_order": {"agree": 1, "disagree": 0}, "mean_difference": -0.211, "mean_absolute_difference_as_percent_of_the_mean_size": 22.4, "mean_absolute_difference_in_changes_between_members_as_percent_of_their_mean_size": 26.0}}}, {"quantity": "adsorption energy, in eV", "methods_and_checks": ["Plane-wave PAW in the DFT code. Sites and paths were searched on a learned potential that was corrected to each member's first method, and were converged in every semilocal one, while any hybrid's values are single points. An adsorption energy is from the clean slab and the free atom, and is negative where the atom binds. Against 26 measured adsorption energies of metal atoms, nearly all on metals, r²SCAN+rVV10's median error is 26% (0.53 eV; always guessing the measured median gives 15%), and it binds too strongly in 21. That misses our mark of 10%."], "members": [{"member": "W(100)", "note": "Its own record lists a doubt.", "r²SCAN+rVV10": -5.29, "PBEsol": -5.312, "RPBE": -4.159}, {"member": "W(110)", "r²SCAN+rVV10": -5.093, "PBEsol": -5.079, "RPBE": -4.019}, {"member": "W(211)", "note": "Its own record lists a doubt.", "PBEsol": -5.338, "r²SCAN+rVV10": -5.284, "RPBE": -4.136}], "agreement": {"margin": 0.02, "all methods": {"on_each_member's_sign": {"agree": 3, "disagree": 0}, "on_each_pair's_order": {"agree": 2, "disagree": 1}}, "PBEsol against r²SCAN+rVV10": {"on_each_member's_sign": {"agree": 3, "disagree": 0}, "on_each_pair's_order": {"agree": 2, "disagree": 0, "too_close_to_tell": 1}, "mean_difference": -0.0207, "mean_absolute_difference_as_percent_of_the_mean_size": 0.6, "mean_absolute_difference_in_changes_between_members_as_percent_of_their_mean_size": 34.5}, "RPBE against r²SCAN+rVV10": {"on_each_member's_sign": {"agree": 3, "disagree": 0}, "on_each_pair's_order": {"agree": 2, "disagree": 0, "too_close_to_tell": 1}, "mean_difference": 1.12, "mean_absolute_difference_as_percent_of_the_mean_size": 21.4, "mean_absolute_difference_in_changes_between_members_as_percent_of_their_mean_size": 37.6}}}]}